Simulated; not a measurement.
{"formula": "CsNaAu2", "space_group": "Pnma", "property": "orbital make-up of the electronic states", "method": {"name": "r²SCAN, with Löwdin's projections of the states", "program": "our DFT code", "known_error": "In our tests on 61 crystals, our DFT code and VASP agreed within 0.05 eV on a centre and 1 point on a share nine times in ten, but another choice of orbitals often changes a share by 10 to 60% of itself, and typically moves a centre by 0.1 eV, or by 0.3 for an early metal's d and 0.7 for a metal's p."}, "notes": ["Our DFT code projects the states on free atoms' orbitals, made orthogonal by Löwdin's method, and our own script averages over energy, so counts and shares are approximate.", "A shell's centre is the mean energy of the middle 80% of its filled states, over all its element's atoms, and its marks are the means around their 10% and 90% points. Its count includes its share of the bonds, so a formally empty shell has one too.", "Energies are from the valence-band top, and states are counted down to −12 eV, or −17 for Cs 5p. A shell may have gaps between its marks, so its centre is a mean and needn't be a level. Weight in a distant band can pull a mark far out, and the centre too.", "The shares of the highest filled and the lowest empty state are means over any states that are degenerate with them. Those within 0.3 eV can differ, since a flatter band nearby can outweigh that state.", "The empty d shell of Cs isn't projected on, so the other atoms' shares take in part of that weight.", "These states are calculated without spin–orbit coupling, which would split Au 5d and Cs 5p.", "The remaining notes are on the crystal's structure and ground state.", "In an intermetallic compound, boride, carbide or silicide of a transition metal, the gap in r²SCAN can be too wide as well as too narrow."], "caution": "Some of these results are doubtful; see the notes after them.", "structure": {"cell": {"a": 8.878, "b": 4.79, "c": 12.118}, "sites": [["Cs", "4c", 0.1297, 0.25, 0.1231], ["Na", "4c", 0.4987, 0.25, 0.8919], ["Au", "4c", 0.1772, 0.25, 0.8169], ["Au", "4c", 0.2075, 0.25, 0.4129]], "relaxed_in": "r²SCAN", "starting_structure": "a calculated one from the Alexandria database"}, "values": {"filled_shells": {"Cs 5p": {"electrons_per_atom": 6.0, "centre_eV": -9.36, "lower_mark_eV": -9.6, "upper_mark_eV": -9.1}, "Au 5d": {"electrons_per_atom": 9.9, "centre_eV": -3.35, "lower_mark_eV": -4.3, "upper_mark_eV": -2.5}}, "shares_within_0.3_eV_of_the_valence_band_top_percent": {"Au 5d": 6, "the rest": 94}, "shares_within_0.3_eV_of_the_conduction_band_bottom_percent": {"Au 5d": 2, "the rest": 98}, "shares_of_the_highest_filled_state_percent": {"Au 5d": 4, "the rest": 96}, "shares_of_the_lowest_empty_state_percent": {"Au 5d": 2, "the rest": 98}}, "ground_state": {"method": "r²SCAN", "program": "our DFT code", "energy_above_hull_meV_per_atom": 33, "magnetic_order": "none"}, "notes_on_the_results": {"notes": ["The highest energy at which Cs 5p holds most of the states is −9.16 eV, and the next band begins 3.90 eV above that.", "The rest of the states lies in shells that aren't named, such as most elements' outer s, or in no orbital, as between the atoms. At the valence-band top and conduction-band bottom it is so large that the named shells are a poor description. Most metals' empty p shells aren't projected on, so their neighbours' counts and shares take in part of that weight."]}, "run_times": {"this_property": ["Our DFT code, r²SCAN single point with density of states (16 atoms, 72 k-points, 420-point k-mesh for the density of states): 30 s on 16 vCPUs (AMD EPYC)."]}}